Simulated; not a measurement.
{"formula": "Hf3RuCu2", "space_group": "P4/mmm", "property": "relaxed structure and formation energy", "method": {"name": "r²SCAN", "program": "dft", "known_error": "On alloys and other crystals with few anions or none in our tests, it missed measured formation enthalpies by 0.05 eV per atom and volumes by 1.5% on average. Its competing phases and elements may have used any of our builds. Put on one zero, their energies agreed within 0.13 meV per atom in nine of ten, but about one magnetic run in fifty ended in another state."}, "notes": ["A learned potential took the relaxation's first steps, and DFT finished it. No distortion of lower symmetry was looked for, except any that an order of spins or orbitals brings, so the crystal may be unstable against one.", "The values with spin–orbit coupling rest on a further run, with no atom moved and the spins started along c. All the others leave it out.", "The hull is built from a list of measured and predicted phases of these elements, in the same method. Most of those were relaxed by a learned potential and then loosely by DFT, which in a few left the potential's cell as it was.", "In our tests the cohesive energies of 22 transition metals missed by 0.4 eV per atom on average, and a compound carries its elements' errors in proportion.", "The states at the Fermi level are averaged over about 0.1 eV.", "A label such as Hf1 counts that element's sites, in the structure's order.", "The formation energy is relative to hcp Hf, hcp Ru and fcc Cu.", "Our list of phases has no other structure of this formula, so none was compared.", "r²SCAN can give a metal moments that are too large, or that the real one lacks, and can choose the wrong order."], "values": {"formation_energy_eV_per_atom": -0.344, "energy_above_hull_meV_per_atom": 62, "cohesive_energy_eV_per_atom": 5.87, "band_gap_eV": 0.0, "states_at_fermi_level_per_eV_per_atom": 0.6, "unenhanced_sommerfeld_coefficient_mJ_per_K2_per_mol_of_atoms": 1.42, "density_g_per_cm3": 12.59, "volume_Å3_per_atom": 16.78, "magnetic_order": "antiferromagnetic", "kind_of_order_is_decided_in_this_method": true, "net_moment_μB_per_formula_unit": 0.0, "formation_energy_with_spin_orbit_eV_per_atom": -0.35, "band_gap_with_spin_orbit_eV": 0.0, "states_at_fermi_level_with_spin_orbit_per_eV_per_atom": 0.61, "dimensions_of_bonding": 3, "is_polar": false, "nearest_neighbours_Å": {"Hf–Cu": 2.78, "Hf–Ru": 2.79}, "neighbours": {"Hf1": "8 Cu at 2.81 Å and 6 Hf (2 at 3.21 and 4 at 3.23 Å)", "Hf2": "4 Cu at 2.78 Å, 4 Ru at 2.79 Å and 6 Hf (1 at 3.21, 1 at 3.22 and 4 at 3.23 Å)", "Ru": "8 Hf at 2.79 Å, 2 Cu at 3.20 Å and 4 Ru at 3.23 Å", "Cu": "8 Hf (4 at 2.78 and 4 at 2.81 Å), 1 Ru at 3.20 Å and 5 Cu (4 at 3.23 and 1 at 3.26 Å)"}, "lowest_mixture_of_other_formulas": [{"formula": "Hf7Cu10", "space_group": "Cmce", "share_of_atoms": 0.436, "formation_energy_eV_per_atom": -0.19, "structure_is_from": "the Materials Project"}, {"formula": "HfRu", "space_group": "Pm-3m", "share_of_atoms": 0.333, "formation_energy_eV_per_atom": -0.864, "structure_is_from": "the Materials Project"}, {"formula": "Hf2Cu", "space_group": "I4/mmm", "share_of_atoms": 0.231, "formation_energy_eV_per_atom": -0.153, "structure_is_from": "the Materials Project"}], "energy_above_that_mixture_meV_per_atom": 62}, "structure": {"cell": {"a": 3.231, "c": 9.647}, "sites": [["Hf", "1a", 0, 0, 0], ["Hf", "2g", 0, 0, 0.3332], ["Ru", "1d", 0.5, 0.5, 0.5], ["Cu", "2h", 0.5, 0.5, 0.1688]], "relaxed_in": "r²SCAN", "before_relaxation": {"source": "a calculated one from the Alexandria database", "space_group": "P4/mmm", "cell": {"a": 3.241, "c": 9.755}, "sites": [["Hf", "1a", 0, 0, 0], ["Hf", "2g", 0, 0, 0.3345], ["Ru", "1d", 0.5, 0.5, 0.5], ["Cu", "2h", 0.5, 0.5, 0.1657]]}}, "run_times": {"relaxation_and_ground_state": ["The learned potential PET-MAD, first guess at the structure, which DFT may not use (6 atoms): 10 s on 4 vCPUs (Intel Xeon).", "r²SCAN single point, 10 runs: from 7 s (6 atoms, 432 k-points, light settings) to 54 s (6 atoms, 864 k-points, spin-polarised) on 4 vCPUs (Intel Xeon), summing to 4.2 min.", "r²SCAN single point, 3 runs (12 atoms, spin-polarised): from 16 s (256 k-points, light settings) to 26 s (216 k-points, light settings) on 16 vCPUs, summing to 66 s.", "r²SCAN relaxation, 4 runs (spin-polarised): from 10 s (6 atoms, 384 k-points, 6 steps) to 36 s (12 atoms, 484 k-points, 4 steps) on 16 vCPUs, summing to 95 s.", "r²SCAN single point (12 atoms, 216 k-points, spin-polarised, light settings): 53 s on 4 vCPUs (Intel Xeon).", "r²SCAN single point with band energies (12 atoms, 484 k-points, bands at 126 k-points, spin-polarised): 58 s on 16 vCPUs (Intel Xeon).", "r²SCAN single point with density of states (12 atoms, 98 k-points, 784-point k-mesh for the density of states, spin-polarised): 18 s on 16 vCPUs (Intel Xeon).", "r²SCAN+SOC single point with density of states (12 atoms, 98 k-points, 784-point k-mesh for the density of states): 2.9 min on 16 vCPUs (Intel Xeon).", "Together these used 2.2 vCPU-hours."]}}